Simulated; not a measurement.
{"material": "Al(111) on TiSi-ended Ti₅Si₃(0001) (Mn₅Si₃ structure)", "family": "metal films on ceramics with which they would react", "design": {"metal": "Al(111)", "substrate": "Ti5Si3(0001):TiSi"}, "interface": "Al(111) on TiSi-ended Ti₅Si₃(0001) (Mn₅Si₃ structure)", "metal_structure": "fcc", "model": "A clean film on a clean face, at 0 K. It is strained to a common cell with at least six of its atoms to a layer, and never to a smaller one or a multiple of that, even where the two lattices match, so it usually meets the face at many different sites. The work of adhesion is the work to part them, or twice the metal's surface energy if that is less. The contact angle follows from it by the Young–Dupré equation.", "method": "r²SCAN+rVV10 with PAW at 450 eV, in the DFT code. The learned potential PET-MAD searched for the face's reconstruction and the film's placing, and DFT relaxed the lowest that it found, with the ceramic's lower half held and the film's outer layers rigid. There is no dipole correction. Each material's crystal and surface energy, and an insulator's band edges, were calculated once beforehand, and aren't among this design's timed runs.", "check_against_measurements": {"summary": "This method failed its check. On 45 pairs that would react, changes in the work of adhesion were 1.3 J/m² from those of liquid drops, mostly read at second hand, where 0.45 was allowed and predicting none gives 0.94. Under half of the large changes had the right sign. The drops' works were divided by 0.78, for temperature. A real drop lies on the products of its reaction, while this film lies on the unreacted crystal. The angle was not scored, and the height and any barrier are unchecked.", "properties": {}}, "warnings": ["This face's ending names its highest atoms, or an ionic crystal's highest cation, which needn't make up its whole outer plane."], "work_of_adhesion_J_per_m2": 2.06, "work_to_part_J_per_m2": 2.58, "work_to_part_before_sides_relax_J_per_m2": 2.8, "work_to_part_by_PET_MAD_J_per_m2": 2.39, "given_back_as_sides_relax_J_per_m2": {"film": 0.13, "ceramic": 0.08}, "contact_angle_degrees": 0, "metal_surface_energy_J_per_m2": 1.03, "ceramic_surface_energy_mean_of_both_faces_J_per_m2": 2.35, "first_layer_above_highest_ceramic_atom_angstrom": 2.16, "first_layer_to_nearest_ceramic_atom": {"Al–Ti": {"least_angstrom": 2.74, "mean_angstrom": 2.76, "film_atoms": 7, "film_atoms_near_the_least": 7, "near_means_within_angstrom": 0.35}, "Al–Si": {"least_angstrom": 2.64, "mean_angstrom": 2.68, "film_atoms": 7, "film_atoms_near_the_least": 7, "near_means_within_angstrom": 0.35}}, "in_the_top_angstrom_of_a_cell_of_the_bare_face": "3 Si and 3 Ti", "area_angstrom2": 47.8, "film_principal_strains": [-0.0042, -0.0042], "angle_as_laid_between_film_shortest_in_plane_bond_and_face_shortest_repeat_degrees": 19.1, "k_mesh": [4, 4, 1], "crystals": ["Ti₅Si₃ is indexed in P63/mcm, with a = 7.432 Å, c = 5.100 Å, as DFT relaxed it. It started from the Crystallography Open Database's entry 1541130, which PET-MAD relaxed first."], "structure_relaxed_by_PET_MAD": {"cell_angstrom": [[-3.716, -6.436, 0.0], [7.432, 0.0, 0.0], [0.0, 0.0, 29.07]], "elements": ["Ti", "Ti", "Ti", "Si", "Si", "Si", "Ti", "Ti", "Ti", "Ti", "Ti", "Si", "Si", "Si", "Ti", "Ti", "Ti", "Ti", "Ti", "Si", "Si", "Si", "Ti", "Ti", "Ti", "Ti", "Ti", "Si", "Si", "Si", "Ti", "Ti", "Al", "Al", "Al", "Al", "Al", "Al", "Al", "Al", "Al", "Al", "Al", "Al", "Al", "Al", "Al", "Al", "Al", "Al", "Al", "Al", "Al", "Al", "Al", "Al", "Al", "Al", "Al", "Al"], "positions_angstrom": [[1.82, -0.002, 14.358], [2.805, -4.856, 14.36], [-0.916, -1.578, 14.359], [4.483, 0.026, 14.368], [1.45, -2.562, 14.366], [-2.224, -3.895, 14.364], [3.715, -2.145, 13.342], [-0.001, -4.291, 13.199], [5.585, 0.009, 11.873], [0.913, -1.599, 11.871], [-2.788, -4.841, 11.869], [2.933, -0.012, 11.89], [2.256, -3.886, 11.889], [-1.481, -2.536, 11.891], [-0.001, -4.29, 10.595], [3.714, -2.145, 10.609], [1.857, 0.0, 9.332], [2.787, -4.828, 9.332], [-0.929, -1.608, 9.332], [4.517, 0.0, 9.332], [1.457, -2.524, 9.332], [-2.259, -3.912, 9.332], [3.716, -2.145, 8.001], [0.001, -4.291, 8.001], [5.557, 0.0, 6.938], [0.937, -1.623, 6.937], [-2.778, -4.812, 6.937], [-0.793, -6.436, 6.653], [2.255, -3.905, 6.653], [-1.462, -2.532, 6.656], [-0.001, -4.29, 5.5], [3.716, -2.145, 5.5], [4.293, -7.929, 16.641], [4.714, -5.181, 16.639], [1.596, -8.884, 16.677], [6.893, -7.044, 16.675], [3.706, -10.723, 15.952], [9.554, -6.185, 16.643], [6.363, -9.812, 16.681], [3.196, -9.21, 18.948], [3.715, -6.431, 18.954], [0.538, -10.111, 18.95], [5.832, -8.272, 18.948], [6.384, -5.488, 18.941], [8.492, -7.34, 18.949], [5.283, -11.026, 18.949], [2.123, -10.417, 21.267], [2.654, -7.659, 21.267], [3.185, -4.9, 21.267], [4.778, -9.498, 21.267], [5.308, -6.739, 21.267], [7.432, -8.578, 21.267], [7.963, -5.82, 21.267], [4.247, -7.965, 23.57], [4.778, -5.207, 23.57], [1.593, -8.885, 23.57], [6.901, -7.046, 23.57], [3.716, -10.724, 23.57], [9.555, -6.126, 23.57], [6.37, -9.804, 23.57]]}, "structure_relaxed_by_DFT": {"cell_angstrom": [[-3.716, -6.436, 0.0], [7.432, 0.0, 0.0], [0.0, 0.0, 29.07]], "elements": ["Ti", "Ti", "Ti", "Si", "Si", "Si", "Ti", "Ti", "Ti", "Ti", "Ti", "Si", "Si", "Si", "Ti", "Ti", "Ti", "Ti", "Ti", "Si", "Si", "Si", "Ti", "Ti", "Ti", "Ti", "Ti", "Si", "Si", "Si", "Ti", "Ti", "Al", "Al", "Al", "Al", "Al", "Al", "Al", "Al", "Al", "Al", "Al", "Al", "Al", "Al", "Al", "Al", "Al", "Al", "Al", "Al", "Al", "Al", "Al", "Al", "Al", "Al", "Al", "Al"], "positions_angstrom": [[1.796, -0.012, 14.301], [2.823, -4.867, 14.306], [-0.906, -1.543, 14.303], [4.474, 0.046, 14.356], [1.441, -2.579, 14.358], [-2.196, -3.894, 14.358], [3.717, -2.144, 13.348], [0.001, -4.29, 13.172], [5.584, 0.007, 11.856], [0.921, -1.605, 11.857], [-2.784, -4.837, 11.861], [2.939, -0.015, 11.886], [2.262, -3.884, 11.887], [-1.481, -2.535, 11.886], [0.001, -4.29, 10.589], [3.716, -2.145, 10.613], [1.857, 0.0, 9.332], [2.787, -4.828, 9.332], [-0.929, -1.608, 9.332], [4.517, 0.0, 9.332], [1.457, -2.524, 9.332], [-2.259, -3.912, 9.332], [3.716, -2.145, 8.001], [0.001, -4.291, 8.001], [5.557, 0.0, 6.938], [0.937, -1.623, 6.937], [-2.778, -4.812, 6.937], [-0.793, -6.436, 6.653], [2.255, -3.905, 6.653], [-1.462, -2.532, 6.656], [-0.001, -4.29, 5.5], [3.716, -2.145, 5.5], [4.294, -7.933, 16.611], [4.717, -5.186, 16.604], [1.576, -8.882, 16.621], [6.902, -7.064, 16.62], [3.721, -10.723, 15.956], [9.562, -6.191, 16.61], [6.374, -9.798, 16.628], [3.19, -9.218, 18.887], [3.71, -6.428, 18.898], [0.533, -10.106, 18.903], [5.833, -8.277, 18.91], [6.387, -5.486, 18.881], [8.486, -7.346, 18.902], [5.274, -11.021, 18.888], [2.122, -10.419, 21.211], [2.653, -7.661, 21.211], [3.184, -4.902, 21.211], [4.776, -9.5, 21.211], [5.307, -6.741, 21.211], [7.43, -8.58, 21.211], [7.961, -5.822, 21.211], [4.245, -7.967, 23.514], [4.776, -5.209, 23.514], [1.591, -8.887, 23.514], [6.9, -7.048, 23.514], [3.714, -10.726, 23.514], [9.554, -6.128, 23.514], [6.369, -9.806, 23.514]]}, "work_of_adhesion_is_capped": "The calculated work to part is larger than the metal's own work of cohesion, so the work of adhesion is the latter. The work to part is the interface's, and a margin of under about 0.1 J/m² doesn't settle which would break first.", "notes_on_the_results": {"warnings": ["By PET-MAD's energies of known phases, these two would react, by 0.13 eV an atom. This is their contact before any new phase has grown."]}, "run_times": ["search of a film's placings with PET-MAD (60 atoms): 32 s on 16 vCPUs (Intel Xeon).", "r²SCAN+rVV10 relaxation of a slab, 5 runs (28 to 60 atoms): 39 to 86 s each on 16 vCPUs (AMD EPYC, Intel Xeon)."]}